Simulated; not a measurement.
{"formula": "KAgBeF5", "space_group": "C2/c", "property": "magnetic ordering temperature, exchange couplings and magnons", "method": {"name": "r²SCAN fit to collinear orders' energies, with a classical Monte Carlo", "program": "The DFT code and UppASD 6.0.2", "known_error": "Our tests had too few crystals with such spins to give its error."}, "notes": ["These values belong to the calculated collinear order, which may well not be the real one, and another order would have others.", "The couplings are from the energies of collinear orders, with the relaxed crystal held. 16 runs were made, in cells of up to 32 atoms. The k-meshes have 24 to 45 points.", "The Curie–Weiss temperature is much rougher than an ordering temperature, and can have the wrong sign where couplings compete.", "A coupling's neighbours are the number of such pairs that an atom of its first site has, on average.", "With the same couplings, quantum spins S would have mean-field and Curie–Weiss temperatures (S + 1)/S times as large as these classical ones.", "The remaining notes are on the crystal's structure and ground state.", "r²SCAN can choose the wrong magnetic order, or give one to a crystal that really has none."], "caution": "Some of these results are doubtful; see the notes after them.", "structure": {"cell": {"a": 6.881, "b": 9.857, "c": 7.521, "beta": 115.95}, "sites": [["K", "4e", 0, 0.3363, 0.25], ["Ag", "4a", 0, 0, 0], ["Be", "4e", 0, 0.6771, 0.25], ["F", "4e", 0, 0.0766, 0.25], ["F", "8f", 0.0961, 0.2387, 0.6368], ["F", "8f", 0.1745, 0.424, 0.9049]], "relaxed_in": "r²SCAN", "starting_structure": "a calculated one from the Alexandria database"}, "values": {"neel_temperature_K": null, "mean_field_temperature_K": 294, "curie_weiss_temperature_K": -318, "model_keeps_the_order": true, "magnon_bandwidth_meV": 146, "fastest_magnon_speed_km_per_s": 83, "mean_spins_with_what_they_induce_μB": {"Ag": 1.0}, "chief_couplings": [{"pair": "Ag–Ag", "distance_Å": 3.76, "neighbours": 2, "spins": "opposed", "J_meV": -39.4}, {"pair": "Ag–Ag", "distance_Å": 6.23, "neighbours": 2, "spins": "opposed", "J_meV": -0.21}, {"pair": "Ag–Ag", "distance_Å": 7.52, "neighbours": 2, "spins": "parallel", "J_meV": -1.5}]}, "ground_state": {"method": "r²SCAN", "program": "dft", "energy_above_hull_meV_per_atom": 27, "magnetic_order": "antiferromagnetic"}, "notes_on_the_results": {"notes": ["They are fitted to E = −Σ J e·e over pairs of unit vectors, so a positive J favours parallel spins. There are 7 couplings, out to 7.5 Å, which take in those of longer bonds. Of the couplings, 4 are too small to tell from none, and taken as none. The fit misses the energies by 0.07 meV per spin, where those energies span 79 meV per spin. Divalent silver is like divalent copper, for which KCuF₃ came out over four times too warm, and it has hardly been tested here.", "All of one atom's couplings add up to: Ag +76.1 meV. In such a sum each counts as positive where it favours this order. In the model, parallel spins lie 79 meV per spin above this order, with the structure held.", "In the model this order is stable against every small turn, so no spiral, canting or other order lies lower.", "In a classical Monte Carlo (UppASD) it orders at 24 K, against 294 K in mean field. Its couplings of over a twentieth of the strongest join the spins only into chains. The Monte Carlo's figure then rests on what little holds the order together, and on the shape of the sample that was simulated, so it isn't given as a value. Whether and where the real crystal orders would also depend on quantum fluctuations and on the anisotropy, which is left out.", "The magnons are from linear spin-wave theory without anisotropy. The long waves' speed in the slowest direction couldn't be settled.", "The remaining notes are on the crystal's structure and ground state.", "Without a U, the gap in r²SCAN of a compound with moments on an open d shell can be several times too narrow."]}, "run_times": {"this_property": ["r²SCAN single point, 15 runs (spin-polarised): from 10 s to 36 s (both of those: 32 atoms, 24 k-points) on 16 vCPUs, summing to 4.3 min.", "r²SCAN single point (16 atoms, 45 k-points, spin-polarised): 19 s on 4 vCPUs (Intel Xeon).", "UppASD, classical Heisenberg Monte Carlo temperature scan with the model's ground state and spin waves (2 spins and 6 couplings per cell, supercells of some thousands of spins): 22 s on 16 vCPUs (AMD EPYC).", "Together these used 75 vCPU-minutes."]}}